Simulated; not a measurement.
{"material": "amorphous Ta₀.₈Nb₀.₂O₁.₅₂N₀.₆₅ on monolayer MoS₂", "family": "amorphous insulators on monolayer channels", "design": {"channel": "MoS2", "host": "Ta", "guest": "Nb", "share": 0.2, "nitrogen": 0.3}, "what": "one periodic stack of amorphous Ta₀.₈Nb₀.₂O₁.₅₂N₀.₆₅ and monolayer MoS₂, with two interfaces", "formula": "Mo12Nb7Ta28H8N23O57S24", "method": "A stack is periodic, with one perfect trigonal prismatic sheet of 12 formula units between the two faces of a film of the insulator. The film was melted and quenched alone by the learned potential PET-MAD, with every mass set to 25 u, and four hydrogens on each face, which extra anions balance (two H₂O in an oxide). Restraints kept it within 21 Å, the anions apart, and each hydrogen on an anion near its face. That potential, with D3's dispersion, laid the sheet on the film and set the stack's height. Then r²SCAN+rVV10 relaxed its atoms for up to about eight steps at Γ, and r²SCAN at one other k-point lined up the sheet and the film's middle by the potentials at their atoms. The insulator's edges are medians over 6 cells of the glass alone, which PET-MAD quenched and r²SCAN relaxed. They are from PBE0 with 1/ε∞ of exact exchange, in one snapshot of PET-MAD's zero-point and 300 K vibrations. The sheet is cut from the 2H crystal, as r²SCAN+rVV10 relaxes that. Its edges are the free sheet's in HSE06, each moved as spin–orbit coupling moves r²SCAN's. The code is our DFT code, but for the crystal, the spin–orbit shifts and the glass's ε∞, which are VASP's.", "check_against_measurements": {"summary": "This method failed its check, against 20 barriers for holes by photoemission on MoS₂ and WS₂ of one or more layers. A change of insulator was 1.31 eV off (root mean square), where 0.5 was allowed and predicting no change gives 1.28. The values were 1.0 eV off, and the worst, one each of TiO₂ and ZnO, 2.5 eV. Three changes of channel on silica were 0.95 eV off, against 0.57. Six conduction edges by internal photoemission were from 0.4 eV too low to 1.4 eV too high. These figures are from before hydrogen was tethered to the anions in the melt. The channel's gap, which the barrier for electrons subtracts, is unchecked, as are the density, the permittivity and the bonds.", "properties": {}}, "caveats": ["The barriers rest on the dipoles of the film's faces, which the potential and the assumed amount of hydrogen set, and the standard errors leave that out. The potential feels no long-range field, and nothing keeps a film unpolarised. So a stack's barriers are for the film's middle, between faces whose own can differ by 2 eV. An insulator that is grown on a sheet may meet it quite differently, and its screening of the sheet's gap isn't included.", "A stack has a gap if r²SCAN gives it over 0.3 eV at its one k-point. The others are averaged in, and the mean is unsound if they are the majority.", "By our own rule, a cell is partly crystallised if its cations' strongest Bragg peak is over half a perfect crystal's. Glassy ones have 0.15 to 0.4 of it, and some lie between.", "The hybrid's gaps of these glasses can miss those of real films by about 2 eV either way. Silica's is 9.9 eV against a measured 8.9 (Afanas'ev and Stesmans, 2000).", "The quick quench leaves defects in some films, such as molecules of water, or silicon with under four anions."], "this_stack": {"electron_barrier_ev": 0.218, "hole_barrier_ev": 1.339, "r2scan_gap_at_one_k_point_ev": 1.572}, "mean_of_all_stacks": {"electron_barrier_ev": 0.465, "hole_barrier_ev": 1.091, "percent_with_a_gap": 100.0}, "partly_crystallised": false, "strongest_bragg_peak_of_the_cations": 0.227, "closest_pair_across_without_hydrogen": {"atoms": "S–O", "angstrom": 2.89}, "hydrogens_on_no_anion": 0, "oxygens_with_two_or_more_hydrogens": 0, "quench_ps": 13.8, "structure_from_learned_potential": {"lattice_angstrom": [[11.0, 0.0, 0.0], [-5.5, 9.526, 0.0], [0.0, 0.0, 26.781]], "sites_fractional": [["Mo", 0.1722, 0.6512, 0.0449], ["S", 0.8385, 0.318, 0.9865], ["S", 0.8393, 0.3169, 0.102], ["Mo", 0.3384, 0.9849, 0.0456], ["S", 0.005, 0.6515, 0.9871], ["S", 0.0052, 0.6511, 0.103], ["Mo", 0.1723, 0.1519, 0.0456], ["S", 0.8384, 0.8179, 0.9873], ["S", 0.8383, 0.8185, 0.1033], ["Mo", 0.3396, 0.4851, 0.045], ["S", 0.0059, 0.1503, 0.987], ["S", 0.005, 0.1518, 0.1031], ["Mo", 0.506, 0.8177, 0.0454], ["S", 0.1732, 0.4854, 0.9867], ["S", 0.1724, 0.4844, 0.1023], ["Mo", 0.5051, 0.3185, 0.0454], ["S", 0.1721, 0.9858, 0.9877], ["S", 0.1717, 0.9852, 0.1037], ["Mo", 0.6716, 0.6516, 0.0453], ["S", 0.3388, 0.3179, 0.9874], ["S", 0.3391, 0.3191, 0.1034], ["Mo", 0.8386, 0.9845, 0.0452], ["S", 0.5059, 0.6519, 0.9872], ["S", 0.5053, 0.6515, 0.1034], ["Mo", 0.6717, 0.1505, 0.0447], ["S", 0.3403, 0.8187, 0.9878], ["S", 0.3385, 0.8176, 0.1033], ["Mo", 0.8382, 0.4844, 0.045], ["S", 0.5043, 0.1515, 0.9873], ["S", 0.5062, 0.1522, 0.1032], ["Mo", 0.0052, 0.8184, 0.0453], ["S", 0.6713, 0.485, 0.9873], ["S", 0.672, 0.4852, 0.1032], ["Mo", 0.0059, 0.3175, 0.0444], ["S", 0.6719, 0.9836, 0.9871], ["S", 0.6723, 0.9851, 0.1032], ["Nb", 0.9288, 0.9094, 0.646], ["O", 0.0527, 0.0155, 0.5917], ["Ta", 0.3788, 0.8391, 0.4424], ["Nb", 0.4151, 0.5811, 0.5397], ["O", 0.9914, 0.5222, 0.8183], ["N", 0.4143, 0.2029, 0.8088], ["Ta", 0.3196, 0.1332, 0.4703], ["N", 0.1137, 0.2744, 0.5763], ["O", 0.8657, 0.1396, 0.5479], ["N", 0.3924, 0.0181, 0.4246], ["O", 0.3715, 0.3441, 0.6592], ["N", 0.0457, 0.1204, 0.3444], ["Ta", 0.7594, 0.9152, 0.7494], ["Ta", 0.2538, 0.2723, 0.3425], ["O", 0.0926, 0.993, 0.4691], ["Ta", 0.536, 0.483, 0.4315], ["O", 0.4416, 0.6861, 0.3176], ["O", 0.4055, 0.5318, 0.4749], ["Ta", 0.9861, 0.3661, 0.4423], ["O", 0.3457, 0.7511, 0.504], ["O", 0.9532, 0.757, 0.4118], ["N", 0.7691, 0.907, 0.6225], ["O", 0.8201, 0.4121, 0.2033], ["Ta", 0.7492, 0.3909, 0.3672], ["N", 0.114, 0.5932, 0.6563], ["O", 0.8164, 0.3045, 0.4887], ["N", 0.6035, 0.8333, 0.7902], ["N", 0.6768, 0.5033, 0.387], ["O", 0.4087, 0.6377, 0.6565], ["O", 0.7255, 0.2649, 0.8247], ["O", 0.1671, 0.7765, 0.4545], ["Ta", 0.5423, 0.8724, 0.3411], ["Ta", 0.7151, 0.948, 0.5621], ["N", 0.469, 0.9803, 0.7465], ["O", 0.8717, 0.9203, 0.4186], ["Ta", 0.8444, 0.4093, 0.7754], ["O", 0.5728, 0.2207, 0.3575], ["Ta", 0.9585, 0.4885, 0.2533], ["Ta", 0.121, 0.7215, 0.8338], ["O", 0.2453, 0.4095, 0.2998], ["O", 0.289, 0.6928, 0.8459], ["O", 0.2452, 0.2159, 0.5126], ["O", 0.523, 0.5216, 0.7297], ["Nb", 0.7534, 0.2488, 0.554], ["O", 0.7272, 0.5028, 0.7846], ["O", 0.1898, 0.8418, 0.8911], ["O", 0.8356, 0.2522, 0.3861], ["O", 0.4345, 0.9525, 0.3207], ["O", 0.8106, 0.4499, 0.3036], ["O", 0.5321, 0.1793, 0.6436], ["O", 0.6319, 0.3239, 0.5622], ["N", 0.2438, 0.8263, 0.5801], ["N", 0.0203, 0.2225, 0.4636], ["N", 0.0491, 0.086, 0.6833], ["N", 0.1546, 0.8941, 0.3526], ["O", 0.2268, 0.338, 0.759], ["O", 0.4748, 0.4675, 0.5713], ["Ta", 0.5289, 0.3564, 0.6168], ["O", 0.9437, 0.3215, 0.7448], ["O", 0.3935, 0.4346, 0.3819], ["O", 0.2222, 0.8106, 0.7786], ["O", 0.0923, 0.5188, 0.4845], ["O", 0.6611, 0.2426, 0.7346], ["O", 0.4402, 0.9153, 0.6461], ["O", 0.1052, 0.5992, 0.3172], ["N", 0.8813, 0.5306, 0.7121], ["N", 0.2493, 0.5718, 0.5755], ["O", 0.3396, 0.6322, 0.7504], ["O", 0.9627, 0.7495, 0.8314], ["N", 0.724, 0.9896, 0.3171], ["Ta", 0.5432, 0.1324, 0.8013], ["O", 0.9889, 0.5409, 0.5698], ["O", 0.9728, 0.7276, 0.5135], ["Ta", 0.2915, 0.7141, 0.6294], ["Ta", 0.124, 0.6844, 0.5242], ["Ta", 0.8713, 0.7917, 0.4713], ["N", 0.6054, 0.0527, 0.5648], ["Ta", 0.0783, 0.4126, 0.6092], ["Nb", 0.9195, 0.5638, 0.6435], ["Ta", 0.1837, 0.2017, 0.6288], ["N", 0.1479, 0.3602, 0.6692], ["O", 0.008, 0.6781, 0.2413], ["Ta", 0.0967, 0.7126, 0.3851], ["Nb", 0.5821, 0.0766, 0.694], ["O", 0.4781, 0.9769, 0.8417], ["Ta", 0.7198, 0.5798, 0.7211], ["O", 0.942, 0.5144, 0.3999], ["O", 0.3799, 0.0482, 0.5195], ["N", 0.2805, 0.7083, 0.389], ["O", 0.9268, 0.0718, 0.7753], ["O", 0.6861, 0.6462, 0.4705], ["Ta", 0.0581, 0.9812, 0.3909], ["Ta", 0.4016, 0.0203, 0.5881], ["O", 0.3229, 0.1448, 0.6027], ["Nb", 0.3784, 0.0711, 0.3571], ["Ta", 0.0387, 0.1281, 0.517], ["Ta", 0.4092, 0.8007, 0.7941], ["Ta", 0.3502, 0.5015, 0.7085], ["Nb", 0.8867, 0.1586, 0.3351], ["N", 0.8054, 0.7833, 0.7158], ["O", 0.3406, 0.1949, 0.3069], ["Ta", 0.0502, 0.2337, 0.7326], ["N", 0.2588, 0.148, 0.3996], ["O", 0.5558, 0.875, 0.412], ["O", 0.8552, 0.9251, 0.5175], ["O", 0.7211, 0.0227, 0.7021], ["O", 0.8685, 0.3262, 0.6176], ["Ta", 0.2415, 0.5547, 0.3392], ["O", 0.5699, 0.7618, 0.5452], ["O", 0.9556, 0.7464, 0.6352], ["O", 0.4883, 0.313, 0.4623], ["O", 0.1105, 0.4939, 0.217], ["N", 0.6846, 0.4955, 0.6507], ["N", 0.9421, 0.2944, 0.2819], ["O", 0.1307, 0.4165, 0.3873], ["H", 0.0687, 0.7585, 0.2614], ["H", 0.0057, 0.2775, 0.2581], ["H", 0.1793, 0.567, 0.1961], ["H", 0.7223, 0.3825, 0.2065], ["H", 0.284, 0.868, 0.9012], ["H", 0.8652, 0.6815, 0.8262], ["H", 0.4358, 0.3003, 0.7984], ["H", 0.3099, 0.1399, 0.8144]]}, "structure_after_r2scan": {"lattice_angstrom": [[11.0, 0.0, 0.0], [-5.5, 9.526, 0.0], [0.0, 0.0, 26.781]], "sites_fractional": [["Mo", 0.1874, 0.6624, 0.0334], ["S", 0.8542, 0.3287, 0.9749], ["S", 0.8541, 0.3282, 0.0916], ["Mo", 0.3539, 0.996, 0.0339], ["S", 0.0204, 0.662, 0.9752], ["S", 0.0207, 0.6617, 0.0919], ["Mo", 0.1874, 0.1629, 0.0345], ["S", 0.8542, 0.8289, 0.9754], ["S", 0.8542, 0.8289, 0.092], ["Mo", 0.3545, 0.4961, 0.0338], ["S", 0.0212, 0.1621, 0.9755], ["S", 0.0199, 0.1626, 0.0923], ["Mo", 0.5214, 0.829, 0.0338], ["S", 0.1878, 0.4957, 0.9752], ["S", 0.1873, 0.496, 0.0918], ["Mo", 0.5207, 0.3289, 0.0337], ["S", 0.1871, 0.9978, 0.9763], ["S", 0.1872, 0.9953, 0.0925], ["Mo", 0.6876, 0.6622, 0.0338], ["S", 0.3536, 0.3287, 0.9756], ["S", 0.3549, 0.3299, 0.0923], ["Mo", 0.8541, 0.9955, 0.0337], ["S", 0.5211, 0.6624, 0.9753], ["S", 0.5212, 0.6625, 0.0921], ["Mo", 0.6875, 0.1621, 0.0333], ["S", 0.3553, 0.8295, 0.9758], ["S", 0.354, 0.8288, 0.0919], ["Mo", 0.8542, 0.4951, 0.0335], ["S", 0.5202, 0.1622, 0.9752], ["S", 0.5213, 0.1624, 0.0919], ["Mo", 0.0209, 0.829, 0.0338], ["S", 0.6873, 0.4954, 0.9754], ["S", 0.6878, 0.4953, 0.092], ["Mo", 0.0207, 0.3289, 0.0335], ["S", 0.6876, 0.9952, 0.9752], ["S", 0.6877, 0.996, 0.092], ["Nb", 0.9253, 0.9078, 0.6502], ["O", 0.0511, 0.016, 0.596], ["Ta", 0.3704, 0.8339, 0.4452], ["Nb", 0.408, 0.5772, 0.5442], ["O", 0.9932, 0.5267, 0.8205], ["N", 0.4157, 0.2039, 0.8156], ["Ta", 0.31, 0.1257, 0.4743], ["N", 0.109, 0.2738, 0.5804], ["O", 0.8588, 0.1338, 0.5516], ["N", 0.3842, 0.0134, 0.429], ["O", 0.3688, 0.3414, 0.664], ["N", 0.0348, 0.1098, 0.349], ["Ta", 0.7629, 0.9193, 0.7542], ["Ta", 0.242, 0.2654, 0.3476], ["O", 0.0888, 0.9859, 0.474], ["Ta", 0.5289, 0.4775, 0.4358], ["O", 0.4301, 0.6782, 0.3186], ["O", 0.4009, 0.5295, 0.4793], ["Ta", 0.9809, 0.3595, 0.4458], ["O", 0.3442, 0.7497, 0.5073], ["O", 0.947, 0.7499, 0.4166], ["N", 0.7642, 0.9026, 0.6269], ["O", 0.8112, 0.3975, 0.2042], ["Ta", 0.7423, 0.3851, 0.3708], ["N", 0.1104, 0.5893, 0.6599], ["O", 0.8128, 0.2995, 0.4926], ["N", 0.6072, 0.8302, 0.7953], ["N", 0.6685, 0.4959, 0.3908], ["O", 0.4031, 0.6283, 0.656], ["O", 0.73, 0.2686, 0.828], ["O", 0.1617, 0.7678, 0.4577], ["Ta", 0.53, 0.8633, 0.3431], ["Ta", 0.7107, 0.9421, 0.5663], ["N", 0.4716, 0.9825, 0.7507], ["O", 0.8645, 0.9111, 0.4251], ["Ta", 0.8462, 0.4123, 0.779], ["O", 0.5647, 0.2127, 0.3626], ["Ta", 0.9444, 0.4741, 0.2553], ["Ta", 0.1251, 0.73, 0.8324], ["O", 0.2377, 0.3998, 0.3033], ["O", 0.2886, 0.6968, 0.8467], ["O", 0.2386, 0.2122, 0.5167], ["O", 0.523, 0.5249, 0.7321], ["Nb", 0.7477, 0.2442, 0.5578], ["O", 0.7266, 0.5032, 0.7871], ["O", 0.202, 0.8684, 0.8844], ["O", 0.8275, 0.2428, 0.3903], ["O", 0.4246, 0.9472, 0.3244], ["O", 0.8005, 0.4419, 0.307], ["O", 0.5286, 0.1784, 0.648], ["O", 0.6257, 0.3191, 0.5659], ["N", 0.2414, 0.8235, 0.584], ["N", 0.0119, 0.2138, 0.4676], ["N", 0.0449, 0.0856, 0.6876], ["N", 0.1458, 0.8862, 0.3572], ["O", 0.2261, 0.3435, 0.7623], ["O", 0.4678, 0.4621, 0.5754], ["Ta", 0.5244, 0.3542, 0.6204], ["O", 0.9397, 0.321, 0.747], ["O", 0.3841, 0.4275, 0.387], ["O", 0.2237, 0.8086, 0.7764], ["O", 0.0881, 0.5114, 0.4881], ["O", 0.656, 0.242, 0.7386], ["O", 0.431, 0.9132, 0.6526], ["O", 0.0933, 0.5898, 0.3202], ["N", 0.8837, 0.5354, 0.715], ["N", 0.2404, 0.573, 0.5771], ["O", 0.3474, 0.6399, 0.7508], ["O", 0.9654, 0.7566, 0.8286], ["N", 0.7155, 0.9812, 0.3212], ["Ta", 0.5467, 0.1367, 0.8049], ["O", 0.9852, 0.5351, 0.5744], ["O", 0.9715, 0.7209, 0.5182], ["Ta", 0.2879, 0.7121, 0.6343], ["Ta", 0.1255, 0.6792, 0.5283], ["Ta", 0.8665, 0.7825, 0.4773], ["N", 0.6, 0.0474, 0.5711], ["Ta", 0.0719, 0.4114, 0.6124], ["Nb", 0.9117, 0.5626, 0.6463], ["Ta", 0.1793, 0.2011, 0.6331], ["N", 0.1456, 0.3593, 0.6724], ["O", 0.9899, 0.6627, 0.2435], ["Ta", 0.0873, 0.7038, 0.3878], ["Nb", 0.5816, 0.0753, 0.6973], ["O", 0.4857, 0.979, 0.8442], ["Ta", 0.7183, 0.5821, 0.7245], ["O", 0.9319, 0.5042, 0.4042], ["O", 0.3777, 0.0485, 0.5245], ["N", 0.2705, 0.699, 0.3914], ["O", 0.9296, 0.076, 0.7798], ["O", 0.6823, 0.6347, 0.4763], ["Ta", 0.0484, 0.9719, 0.3963], ["Ta", 0.3982, 0.0192, 0.5924], ["O", 0.3192, 0.1439, 0.6073], ["Nb", 0.3721, 0.0685, 0.3603], ["Ta", 0.0333, 0.1236, 0.5221], ["Ta", 0.4168, 0.8047, 0.7965], ["Ta", 0.3476, 0.4995, 0.711], ["Nb", 0.8775, 0.1498, 0.3395], ["N", 0.8068, 0.7864, 0.7199], ["O", 0.3296, 0.187, 0.3121], ["Ta", 0.0491, 0.2354, 0.736], ["N", 0.2484, 0.1406, 0.404], ["O", 0.5434, 0.8643, 0.4138], ["O", 0.8522, 0.9182, 0.5233], ["O", 0.7243, 0.0243, 0.7059], ["O", 0.8624, 0.321, 0.6209], ["Ta", 0.2317, 0.5474, 0.3413], ["O", 0.5644, 0.756, 0.5499], ["O", 0.9488, 0.745, 0.6369], ["O", 0.4795, 0.306, 0.4651], ["O", 0.1016, 0.4828, 0.2213], ["N", 0.682, 0.4945, 0.6542], ["N", 0.9309, 0.2858, 0.286], ["O", 0.1216, 0.4042, 0.3897], ["H", 0.0509, 0.7487, 0.2608], ["H", 0.9916, 0.267, 0.2615], ["H", 0.154, 0.5387, 0.1931], ["H", 0.7304, 0.406, 0.1964], ["H", 0.2994, 0.9004, 0.8924], ["H", 0.8666, 0.6889, 0.8297], ["H", 0.4363, 0.3027, 0.8079], ["H", 0.3169, 0.1436, 0.8288]]}, "definitions": "The barrier for holes is the channel's valence edge less the insulator's, and that for electrons is the insulator's conduction edge less the channel's. By our own rule, the glass's valence edge passes over one filled level for every 20 anions, which in oxides usually puts it 0.2 to 0.7 eV under the highest, and with nitrogen can put it further. Its conduction edge passes over up to as many empty levels that are spread over fewer than ten atoms.", "run_times": ["r²SCAN and HSE06 on the channel in our DFT code, 2 runs (3 to 12 atoms): 8 to 30 s each on 16 vCPUs (AMD EPYC, Intel Xeon).", "melt, quench and vibrations of the glass with PET-MAD, 6 runs (95 atoms): 1,629 to 1,989 s each on 4 vCPUs (AMD EPYC).", "r²SCAN relaxation of the glass in our DFT code, 6 runs (95 atoms): 158 to 408 s each on 16 vCPUs (AMD EPYC, Intel Xeon).", "levels of the glass in our DFT code, once with HSE06 and twice with dielectric-dependent PBE0, 6 runs (95 atoms): 181 to 330 s each on 16 vCPUs (AMD EPYC, Intel Xeon).", "melt and quench of the film with PET-MAD, 16 runs (123 atoms): 749 to 2,502 s each on 4 vCPUs (AMD EPYC, Intel Xeon).", "relaxation of the sheet on the film with PET-MAD and D3, 16 runs (159 atoms): 162 to 1,075 s each on 4 vCPUs (AMD EPYC, Intel Xeon).", "r²SCAN+rVV10 relaxation of the stack in our DFT code, 16 runs (159 atoms): 79 to 148 s each on 16 vCPUs (AMD EPYC, Intel Xeon)."]}